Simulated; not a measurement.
{"formula": "Zr2ON2", "space_group": "Cc", "property": "effective masses", "method": {"name": "r²SCAN without spin–orbit coupling or phonons, as the bare bands' conductivity masses, averaged over each edge's carriers at 300 K", "program": "The DFT code and BoltzTraP2 26.3.1", "known_error": "In our tests against HSE06 with spin–orbit coupling, r²SCAN's mean masses were 8% off for the electrons of 12 semiconductors and 13% off for the holes of nine, which were mostly too light."}, "notes": ["A carrier's mass is the harmonic mean over directions.", "The distance to the next band is the least at one k-point, among the states within 0.1 eV of the edge.", "Coordinates of k are in the reciprocal axes of the conventional cell.", "The remaining notes are on the crystal's structure and ground state.", "The gap in r²SCAN is typically 20 to 30% too narrow, by our tests."], "values": {"electron_mass_mₑ": 1.5, "electron_masses_by_direction_mₑ": {"along b": 1.1, "at 10° from [10−1]": 1.4, "at 21° from [101]": 3.1}, "electron_density_of_states_mass_mₑ": 5.0, "effective_density_of_conduction_states_at_300_K_per_cm3": 2.8e+20, "conduction_bottom_at": "near k = (0.77, 0.32, −0.2)", "distance_to_the_next_conduction_band_eV": 0.21, "hole_mass_mₑ": 1.9, "hole_masses_by_direction_mₑ": {"at 14° from the normal to the ab plane": 1.4, "at 14° from a": 2.3, "along b": 2.5}, "hole_density_of_states_mass_mₑ": 4.5, "effective_density_of_valence_states_at_300_K_per_cm3": 2.4e+20, "valence_top_at": "near k = (0.69, 0.26, −0.19)", "distance_to_the_next_valence_band_eV": 0.33}, "structure": {"cell": {"a": 9.452, "b": 5.573, "c": 5.867, "beta": 123.4}, "sites": [["Zr", "4a", 0, 0.2325, 0], ["Zr", "4a", 0.2101, 0.2613, 0.6497], ["O", "4a", 0.4452, 0.0958, 0.8382], ["N", "4a", 0.0924, 0.047, 0.8098], ["N", "4a", 0.2431, 0.3999, 0.3275]], "relaxed_in": "r²SCAN", "starting_structure": "a calculated one from the Materials Project"}, "ground_state": {"method": "r²SCAN", "program": "dft", "energy_above_hull_meV_per_atom": 84, "magnetic_order": "none"}, "notes_on_the_results": {"notes": ["The remaining notes are on the crystal's structure and ground state.", "The crystal lies 84 meV per atom above another structure of this formula, one from the Materials Project in space group P1."]}, "run_times": {"this_property": ["r²SCAN single point with band energies, 2 runs (10 atoms, 72 k-points): 7 s (bands at 2 k-points) and 24 s (bands at 116 k-points) on 4 vCPUs (Intel Xeon).", "r²SCAN single point with band energies, 4 runs (10 atoms, 72 k-points): from 7 s (bands at 262 k-points) to 19 s (bands at 320 k-points) on 16 vCPUs, summing to 46 s.", "BoltzTraP2, band interpolation and Boltzmann transport (10 atoms, 4 bands, 614 irreducible k-points): 8 s on 4 vCPUs (AMD EPYC).", "Together these used 15 vCPU-minutes."]}}